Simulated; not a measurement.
{"defect": "a regular Si atom, as a place where a carrier may trap itself", "place": "3.4 Å into the amorphous SiO₂ from interface 2, Si(001) under SiO₂", "stack": "SiO₂ on Si(001) (model 3)", "series": ["regular sites of one stack as traps, in a stack of SiO₂ on Si(001) (model 3)"], "model": "The clean cell has 208 atoms and is 10.9 × 10.9 Å in the plane. It repeats 18 Å of Si and 12 Å of amorphous SiO₂, with no vacuum. In the plane the Si has r²SCAN's lattice constant (a = 5.444 Å). The film is one small, fully bonded network of about 2.2 g/cm³, which stands in for the glass. The channel's atoms with one, two and three bonds to O number 2, 5 and 2 at interface 1, and 2, 5 and 0 at interface 2. The cell is one of 48 networks that were annealed by switching bonds under a model of springs, with six H atoms on chosen sorts of site. The learned potential PET-MAD relaxed the lowest, and r²SCAN chose among eight for a low energy, a clean gap, a small field in the channel and a usual density. The cell was aged until 47 anneals and pushes with PET-MAD proposed nothing that r²SCAN put 0.01 eV lower. r²SCAN then relaxed its atoms and its period. A real interface has many local structures, and this is only one. The disorder of so small a cell leaves a built-in field of about 0.5 V/nm in the film, in HSE06, which shifts its levels with depth.", "method": "Plane-wave PAW DFT in our DFT code, with waves that fade out about a cutoff of 510 eV and end at 561, the one k-point (¼, ¼, ¼) and 0.01 eV of Gaussian smearing. The meta-GGA r²SCAN and the screened hybrid HSE06 each relaxed all the atoms, at a fixed lattice. The learned potential PET-MAD, which knows no charge, relaxed 36 starts near this site and proposed 6 forms. Rough neutral single points, and then the relaxed states' orbitals, suggested which charges could be stable with the Fermi level between about -1.6 and 2.7 eV on HSE06's scale below. No charge past ±4 was tried, nor past ±2 in a cell that differs from the clean one only by an O atom or an added H. r²SCAN relaxed the likeliest forms, and some that were built by rule, with the charge 0 or −1. In each charge that it held, it also relaxed any new form among the lowest two that another learned potential found from those forms and 32 or more distortions. That search had two rounds, whose starts and forms are counted together, repeats included. The second had more and other distortions, and handed up to twice as many forms to r²SCAN. HSE06 relaxed the lowest of them and further starts, with the charge 0 or −1. Each charge's lowest state was then solved again, in every functional, with a free spin and a search for lower electronic states. A charge counts only if it stays at the defect. Its periodic images are removed by this study's own solution of Komsa and Pasquarello's model, with a Gaussian charge and a fitted dipole between layers of calculated permittivity, lined up at the far atoms. As a check, HSE06 relaxed each state again in a cell of twice the area, without that search. A layer's band edges are calculated apart, in the same functional on a k-mesh, and lined up by the potential at its inner atoms. They are the bulk material's, and lack a thin layer's confinement, though a monolayer's are those of the lone sheet. A crystal's have r²SCAN's shift from spin–orbit coupling, which nothing else has, and a glass's lie in the tails of its bands. No energy has vibrations or temperature.", "known_errors": "Against 10 measured levels of dangling bonds at Si and SiC under SiO₂, HSE06 was 0.58 eV off on average (28% of the gap). That failed our check, as it did no better between like cases than predicting no change. On Si its +1/0 levels were on average 0.31 eV too low (28%), and its 0/−1 levels 0.13 eV too high (12%). On SiC those of a C adatom over a second-layer C, which may not be the measured centre, were 2.01 eV too high (62%). Against 46 measured levels of main-group defects in bulk crystals, placed in the middle of such stacks' channels, HSE06 gave a value for 43, and was 0.13 eV off on average (7% of the gap). That missed our marks, but beat predicting no change between like cases. Against 24 measured levels of transition metals placed likewise, HSE06 was 0.18 eV off on average (13% of the gap). That passed our check. Against 9 measured levels in insulators, which are less surely assigned, HSE06 gave a value for 7, and was 0.54 eV off on average (8% of the insulator's calculated gap), mostly too low. That missed our marks, but beat predicting no change between like cases. Against 36 measured valence offsets at insulators, HSE06 was 0.73 eV off on average (36% of their size), mostly too low. That missed our marks, but beat predicting no change between like cases. HSE06's isotropic hyperfine couplings were a median of 22% from 9 measured ones. That missed our marks, but beat predicting no change between like cases. This stack's HSE06 barrier for holes from Si into amorphous SiO₂, as a mean over its interfaces, is 0.69 eV (15%) under the median of 4 laboratories' measurements. This stack's HSE06 barrier for electrons from the valence edge of Si into amorphous SiO₂, as a mean over its interfaces, is 0.55 eV (13%) under the median of 2 laboratories' measurements. A 4×4 k-mesh moved r²SCAN's formation energies of seven defects by up to 0.03 eV (about 1%) in a stack on Si that is 12 Å wide, and a Si vacancy's by 0.18 eV (about 5%) in one of 11 Å. The search for forms had one round unless the method says two, and it can miss a lower one, above all in a glass. After one round, a harder search put some charge over 0.1 eV lower in r²SCAN in 18 of 70 random defects, by 0.55 eV on average (19% of those formation energies) and up to 1.3. After two, a third round did so in 8 of 50 others, by 0.47 eV on average (23% of those formation energies) and up to 1.0. A state with fewer than two unpaired electrons had our DFT code's light search for lower electronic states, and its standard one lowered none of 180 such states. In 139 defects, VASP's r²SCAN levels on the same structures differed by 0.02 eV on average (0.8% of the first layer's HSE06 gap).", "notes": ["The clean stack has this site as it stands, so the formation energies are only those of charging or reshaping it.", "None of the other charges that were tried gave HSE06 a deep level in that range. This cell can't show a shallow level.", "The defect may have further levels in its own layer's wider gap, since a charge whose orbital lies in the bands of Si can't be kept on it here."], "conventions": "Edges, levels and orbitals count from each functional's own valence edge of Si, where that layer comes nearest to the defect. A formation energy has the Fermi level there. Atoms keep their numbers in the clean stack. The near atoms' places count from the defect's centre, with z across the layers. Each is at its periodic image nearest that, so a bond may cross the cell's edge. An IAO charge is an atom's charge in our DFT code's intrinsic atomic orbitals.", "the_site_in_the_clean_stack_in_HSE06": {"atoms": [{"atom": "Si136", "bonds_angstrom": ["O 1.608", "O 1.626", "O 1.627", "O 1.631"], "bond_angles_degrees": [105.5, 105.9, 106.8, 107.9, 114.3, 116.7], "iao_charge": 1.86}]}, "band_edges_eV": {"HSE06": {"Si": {"valence": 0.0, "conduction": 1.13}, "amorphous SiO₂": {"valence": -3.94, "conduction": 3.53}}, "HISS": {"Si": {"valence": 0.0, "conduction": 1.41}, "amorphous SiO₂": {"valence": -4.43, "conduction": 4.11}}, "TASK": {"Si": {"valence": 0.0, "conduction": 1.0}, "amorphous SiO₂": {"valence": -3.71, "conduction": 4.79}}, "r²SCAN": {"Si": {"valence": 0.0, "conduction": 0.76}, "amorphous SiO₂": {"valence": -3.34, "conduction": 3.02}}, "G₀W₀ from HSE06, in the bulk crystal, on HSE06's scale, with no like correction to the defect's levels": {"known_error": "G₀W₀'s edges aren't shown to be better than the hybrids'. It has no vertex terms or vibrations, its gap of Si is 1.41 eV, or 26% over the 1.12 measured at room temperature, and a start from r²SCAN made seven crystals' gaps 6 to 15% narrower.", "Si": {"valence": -0.55, "conduction": 0.86}}}, "lowest held charges as the Fermi level rises through the gap of Si": {"HSE06": ["0"], "HISS": ["0"], "TASK": ["0"], "r²SCAN": ["0"]}, "charge_states": [{"charge": "0", "formation_energy_eV": {"HSE06": 0.0, "HISS": 0.0, "r²SCAN": 0.0}, "in_HSE06": {"net_spin_moment_mu_B": 0, "atoms": [{"atom": "Si136", "bonds_angstrom": {"O150": 1.608, "O189": 1.625, "O165": 1.627, "O162": 1.631}, "bond_angles_degrees": [105.6, 105.9, 106.9, 107.9, 114.2, 116.7], "iao_charge": 1.86, "iao_charge_in_the_clean_stack": 1.86}], "largest_move_of_a_host_atom_angstrom": {"within 5 Å": 0.01, "beyond": 0.01}, "included_correction_for_periodic_images_eV": 0.0, "near_atoms_angstrom": {"Si136": [0.0, 0.0, 0.0], "O150": [-0.84, -0.79, -1.12], "O189": [0.19, -1.06, 1.22], "O165": [-0.79, 1.38, 0.34], "O162": [1.49, 0.45, -0.47], "Si142": [2.77, 1.33, -0.02], "Si141": [-2.07, -1.03, -2.14], "Si129": [0.87, -2.36, 1.93], "Si116": [-1.18, 2.96, 0.35], "O207": [2.36, 2.54, 0.96], "O182": [-2.95, 0.32, -2.22], "O199": [1.82, -3.17, 0.91], "O156": [0.75, 2.22, 2.98], "O184": [-1.3, 0.64, 3.64], "O146": [0.04, 3.79, 1.06], "O178": [3.86, 0.39, 0.69], "O194": [-1.42, 3.59, -1.12]}}, "change of HSE06's formation energy in a cell of twice the area, eV": 0.0}], "charges_tried_and_not_held": {"HSE06": {"−1": "an electron lay in the stack's own empty states, wholly or in part"}, "r²SCAN": {"−1": "an electron lay in the stack's own empty states, wholly or in part"}}, "run_times": ["r²SCAN relaxation in our DFT code (208 atoms): 37 s on 16 vCPUs (AMD EPYC).", "search of the defect's forms with the learned potential PET-MAD, 2 runs (208 atoms): 139 to 169 s each on 16 vCPUs (AMD EPYC).", "r²SCAN single point with a search for lower states in our DFT code (208 atoms): 67 s on 16 vCPUs (AMD EPYC).", "r²SCAN rough single points on the proposed forms in our DFT code (208 atoms): 59 s on 16 vCPUs (AMD EPYC 9755).", "r²SCAN relaxation in our DFT code, 2 runs (208 atoms): 9 to 19 s each on one H100.", "relaxations with a learned potential, and not DFT, 2 runs (208 atoms): 7 to 14 s each on one shared H100.", "r²SCAN single point with a search for lower states in our DFT code (208 atoms): 10 s on one H100.", "HSE06 relaxation in our DFT code, 2 runs (208 to 416 atoms): 17 to 32 s each on one H200.", "HSE06 single point with a search for lower states in our DFT code (208 atoms): 27 s on one H200.", "HSE06 relaxation in our DFT code, 3 runs (208 to 416 atoms): 12 to 45 s each on one H100.", "HSE06 single point with a search for lower states in our DFT code (208 atoms): 27 s on one H100.", "HISS single point with a search for lower states in our DFT code (208 atoms): 41 s on one H100.", "HISS single point with a search for lower states in our DFT code (208 atoms): 50 s on one H200.", "TASK single point with a search for lower states in our DFT code (208 atoms): 10 s on one H100.", "TASK single point with a search for lower states in our DFT code (208 atoms): 72 s on 16 vCPUs (AMD EPYC)."]}